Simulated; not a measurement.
{"formula": "MnCoIr6", "space_group": "P4/mmm", "property": "magnetocrystalline anisotropy and orbital moments", "method": {"name": "r²SCAN with spin–orbit coupling, in the projected form, by second variation, summed by tetrahedra", "program": "dft", "known_error": "On 20 ferromagnetic metals in our tests, given their measured structures and orders, it had the measured easy direction for 16 and the anisotropy constant within a factor of two for 10, but another order can reverse its sign. r²SCAN has no unique form for spins that can tilt. On 60 random magnets with small cells, in the DFT code but with smearing, older PAW data and coarser k-meshes, the spin–orbit part in its multicollinear form, which we trust less, differed from the projected form's by a median of 21%, and had the other sign for 6. In the projected form, second variation came within 10% of self-consistent runs for 56 of the 58 of those that had both."}, "notes": ["With so heavy an element, second variation can be a third off a self-consistent result.", "The anisotropy is for 0 K, and includes the dipolar energy. We haven't tested the orbital moments against measurements.", "An element's sites are numbered as they come in the structure.", "The remaining notes are on the crystal's structure and ground state.", "r²SCAN puts the magnetic metals Cr, Fe and Co too low in energy beside many of their compounds, so one that has been made can seem unstable, most of all where that element is among its competing phases.", "r²SCAN can give a metal moments that are too large, or that the real one lacks, and can choose the wrong order."], "values": {"anisotropy_constant_MJ_per_m3": 4.91, "anisotropy_energy_meV_per_magnetic_atom": 1.7, "easy_axis": "c", "direction_is_clear_of_the_k_point_error": true, "spin_magnetisation_T": 0.07, "orbital_moments_μB": {"spins along c": {"Mn": 0.09, "Co": 0.075, "Ir1": 0.085, "Ir2": 0.082}, "spins along a": {"Mn": 0.082, "Co": 0.067, "Ir1": 0.07, "Ir2": 0.083}}}, "structure": {"cell": {"a": 5.383, "c": 3.793}, "sites": [["Mn", "1a", 0, 0, 0], ["Co", "1c", 0.5, 0.5, 0], ["Ir", "2f", 0, 0.5, 0], ["Ir", "4k", 0.2529, 0.2529, 0.5]], "relaxed_in": "r²SCAN", "starting_structure": "a calculated one from the Alexandria database"}, "ground_state": {"method": "r²SCAN", "program": "dft", "energy_above_hull_meV_per_atom": 35, "magnetic_order": "ferrimagnetic"}, "notes_on_the_results": {"notes": ["In the calculated order, spins are opposed in all of the Co–Mn pairs at 3.81 Å and in all at 5.37 Å. The real crystal's pattern can be another.", "Spin–orbit coupling is added to the collinear state by second variation. In r²SCAN the spin moments within atomic spheres are Mn −3.37, Co 2.12, Ir1 0.33, Ir2 0.33 μB. The magnetic atoms are taken to be those of Mn and Co.", "The easy axis is c. Spins at right angles to it, along a, cost 1.68 meV per magnetic atom more, so K = 4.91 MJ/m³, to within about 0.15 from the k-points and how they are summed.", "In meV per magnetic atom, the energy along a less that along c is made of +1.74 from spin–orbit coupling in second variation with smearing, −0.08 from removing the smearing and +0.02 from the dipolar fields between the atoms (without a sample's shape). Half the change in each element's spin–orbit energy is Mn −0.28, Co −0.07, Ir +1.56. That splits what two elements cause together equally between them, and would add up to the first part if second order were exact.", "Orbital moments are means over a site's atoms, projected on orthogonalised (Löwdin) atomic orbitals, in second variation, and positive where parallel to the atom's spin.", "The anisotropy field 2|K|/M would be 168.6 T and the hardness 33.94, but no field, magnetic hardness or energy product is given as a value where μ₀M is under 0.2 T.", "The dipolar part is summed over the spin density of the run without spin–orbit coupling. It leaves out each atom's field on itself, taking an atom to be all the points that lie nearest to it.", "In its projected form, r²SCAN sees the spin density only along the direction that is being tested, so a tilt of the spins away from that direction has no exchange field.", "The finest k-mesh has 11,664 points. The directions' energies are summed on it by tetrahedra, which have no smearing but converge more slowly with the k-mesh. The density, the spin and orbital moments and the elements' shares have a Gaussian smearing of 0.1 eV. The PAW data and the cutoff, of 627 eV, are the defaults of the DFT code."]}, "run_times": {"this_property": ["r²SCAN single point (8 atoms, 432 k-points, spin-polarised): 19 s on 4 vCPUs (Intel Xeon).", "NumPy and SciPy, dipolar sum over the spin density: 3 s on 4 vCPUs (Intel Xeon).", "r²SCAN single point with force-theorem magnetic anisotropy, continued from the converged state, 2 runs (8 atoms, 432 k-points, spin-polarised): 2.7 min (3,456-point k-mesh for the non-self-consistent bands) and 6.2 min (11,664-point k-mesh for the non-self-consistent bands) on 4 vCPUs (Intel Xeon).", "Together these used 37 vCPU-minutes."]}}